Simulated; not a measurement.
{"formula": "YAgCr2O8", "space_group": "I-4m2", "property": "effective masses", "method": {"name": "r²SCAN without spin–orbit coupling or phonons, as the bare bands' conductivity masses, averaged over each edge's carriers at 300 K", "program": "The DFT code and BoltzTraP2 26.3.1"}, "notes": ["A carrier's mass is the harmonic mean over directions.", "The distance to the next band is the least at one k-point, among the states within 0.1 eV of the edge.", "A density-of-states mass gives the effective density of states at 300 K, and can lie under the conductivity mass where a band isn't parabolic.", "The remaining notes are on the crystal's structure and ground state.", "The gap in r²SCAN is typically 20 to 30% too narrow, by our tests."], "caution": "Some of these results are doubtful; see the notes after them.", "structure": {"cell": {"a": 7.142, "c": 6.282}, "sites": [["Ag", "2a", 0, 0, 0], ["Y", "2c", 0, 0.5, 0.25], ["Cr", "2b", 0, 0, 0.5], ["Cr", "2d", 0, 0.5, 0.75], ["O", "8i", 0.1884, 0, 0.6497], ["O", "8i", 0.322, 0, 0.0827]], "relaxed_in": "r²SCAN", "starting_structure": "a calculated one from the Alexandria database"}, "values": {"electron_mass_mₑ": 1.7, "electron_masses_by_direction_mₑ": {"in the ab plane": 1.6, "along c": 1.8}, "electron_density_of_states_mass_mₑ": 1.6, "effective_density_of_conduction_states_at_300_K_per_cm3": 5e+19, "conduction_bottom_at": "Γ", "distance_to_the_next_conduction_band_eV": 0.15, "hole_mass_mₑ": 3.9, "hole_masses_by_direction_mₑ": {"in the ab plane": 3.7, "along c": 4.4}, "hole_density_of_states_mass_mₑ": 3.2, "effective_density_of_valence_states_at_300_K_per_cm3": 1.4e+20, "valence_top_at": "Γ", "distance_to_the_next_valence_band_eV": 0.35}, "ground_state": {"method": "r²SCAN", "program": "dft", "energy_above_hull_meV_per_atom": 1, "magnetic_order": "none"}, "notes_on_the_results": {"notes": ["The gap of these bands, 1.29 eV, is well under HSE06's with spin–orbit coupling, 2.32, so their edges may be other states than the real ones, or have other shapes."], "on_the_method": {"known_error": "We have no test on bands as narrow as its holes', whose masses depend strongly on the functional, and whose real carriers often hop as small polarons."}}, "run_times": {"this_property": ["r²SCAN single point with band energies, 3 runs (12 atoms, 4×4×4 k-mesh): from 8 s (bands at 17 k-points) to 18 s (bands at 71 k-points) on 4 vCPUs (AMD EPYC), summing to 40 s.", "r²SCAN single point with band energies, 2 runs (12 atoms, 4×4×4 k-mesh, bands at 320 k-points): 13 s each on 16 vCPUs (AMD EPYC).", "BoltzTraP2, band interpolation and Boltzmann transport (12 atoms, 5 bands, 108 irreducible k-points): 7 s on 4 vCPUs (AMD EPYC).", "Together these used 10 vCPU-minutes."]}}